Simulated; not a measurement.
{"formula": "InSn4", "space_group": "Cmmm", "property": "relaxed structure and formation energy", "method": {"name": "r²SCAN", "program": "dft", "known_error": "On alloys and other crystals with few anions or none in our tests, it missed measured formation enthalpies by 0.05 eV per atom and volumes by 1.5% on average. Its competing phases and elements may have used any of our builds. Put on one zero, their energies agreed within 0.13 meV per atom in nine of ten, but about one magnetic run in fifty ended in another state."}, "notes": ["A learned potential took the relaxation's first steps, and DFT finished it. No distortion of lower symmetry was looked for, except any that an order of spins or orbitals brings, so the crystal may be unstable against one.", "The values with spin–orbit coupling rest on a further run, with no atom moved. All the others leave it out.", "The hull is built from a list of measured and predicted phases of these elements, in the same method. Most of those were relaxed by a learned potential and then loosely by DFT, which in a few left the potential's cell as it was.", "The states at the Fermi level are averaged over about 0.1 eV.", "A label such as Sn1 counts that element's sites, in the structure's order.", "The formation energy is relative to tetragonal In and grey Sn.", "Our list of phases has no other structure of this formula, so none was compared.", "The relaxed crystal is itself among the listed phases, one from the Materials Project.", "r²SCAN puts grey tin, the reference for Sn, about 0.1 eV per atom too far below white tin, the metal (against the real difference in Mehl et al., arXiv:2010.07168). So a metal's formation energy can be about 0.1 eV too high for each Sn atom, as our fit to measured intermetallics also finds, with a wide scatter. That changes its energy above the hull only where elemental Sn is a competing phase."], "structure": {"cell": {"a": 3.225, "b": 28.01, "c": 3.032}, "sites": [["In", "2a", 0, 0, 0], ["Sn", "4i", 0, 0.2, 0], ["Sn", "4i", 0, 0.3997, 0]], "relaxed_in": "r²SCAN", "before_relaxation": {"source": "a calculated one from the Alexandria database", "space_group": "Cmmm", "cell": {"a": 3.194, "b": 28.238, "c": 3.1}, "sites": [["In", "2a", 0, 0, 0], ["Sn", "4i", 0, 0.1993, 0], ["Sn", "4i", 0, 0.4006, 0]]}}, "values": {"formation_energy_eV_per_atom": 0.108, "energy_above_hull_meV_per_atom": 108, "cohesive_energy_eV_per_atom": 2.98, "band_gap_eV": 0.0, "states_at_fermi_level_per_eV_per_atom": 0.48, "unenhanced_sommerfeld_coefficient_mJ_per_K2_per_mol_of_atoms": 1.12, "density_g_per_cm3": 7.15, "volume_Å3_per_atom": 27.39, "magnetic_order": "none", "formation_energy_with_spin_orbit_eV_per_atom": 0.109, "band_gap_with_spin_orbit_eV": 0.0, "states_at_fermi_level_with_spin_orbit_per_eV_per_atom": 0.48, "dimensions_of_bonding": 3, "is_polar": false, "nearest_neighbours_Å": {"In–In": 3.03, "Sn–Sn": 3.03}, "neighbours": {"In": "4 In (2 at 3.03 and 2 at 3.23 Å) and 4 Sn at 3.24 Å", "Sn1": "8 Sn (2 at 3.03, 2 at 3.22 and 4 at 3.23 Å) [hexagonal bipyramid]", "Sn2": "6 Sn (2 at 3.03, 2 at 3.22 and 2 at 3.23 Å) and 2 In at 3.24 Å"}, "lowest_mixture_of_other_formulas": [{"formula": "Sn", "share_of_atoms": 0.8}, {"formula": "In", "share_of_atoms": 0.2}], "energy_above_that_mixture_meV_per_atom": 108}, "notes_on_the_results": {"notes": ["No moments survive from a start with parallel spins."]}, "run_times": {"relaxation_and_ground_state": ["The learned potential PET-MAD, first guess at the structure, which DFT may not use (5 atoms): 12 s on 4 vCPUs (Intel Xeon).", "r²SCAN single point, 3 runs (5 atoms): from 14 s (240 k-points, light settings) to 22 s (240 k-points, spin-polarised, light settings) on 4 vCPUs (Intel Xeon), summing to 55 s.", "r²SCAN relaxation (5 atoms, 288 k-points, 6 steps): 32 s on 4 vCPUs (Intel Xeon).", "r²SCAN relaxation (5 atoms, 720 k-points, 7 steps): 16 s on 16 vCPUs (Intel Xeon).", "r²SCAN single point with band energies (5 atoms, 320 k-points, bands at 308 k-points): 18 s on 16 vCPUs (Intel Xeon).", "r²SCAN single point with density of states (5 atoms, 196 k-points, 1,568-point k-mesh for the density of states): 29 s on 4 vCPUs (Intel Xeon).", "r²SCAN+SOC single point with density of states (5 atoms, 196 k-points, 1,568-point k-mesh for the density of states): 24 s on 16 vCPUs (Intel Xeon).", "Together these used 24 vCPU-minutes."]}}